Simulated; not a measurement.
{"material": "amorphous Si₈₈Ca₁₂ oxynitride with 51% N", "nominal_atomic_percent": {"Ca": 4.8, "N": 30.58, "O": 29.38, "Si": 35.23}, "how_its_cells_were_made": "The learned potential PET-MAD-S 1.6 cooled 6 melts of about 98 atoms (starting temperature 3600 to 4000 K) at 79 to 89 K/ps, with its pressure corrected to DFT's, to 45% of their starting temperature, and then to 300 K in a few ps. VASP, in r²SCAN+rVV10 without spin, then relaxed each glass's atoms and volume at 0 K. Springs kept the hot anions from pairing. So fast a quench leaves more disorder than a real glass has, and the composition may really crystallise or unmix.", "cell": "Number 5 of 6. One cell's values scatter about the glass's.", "atoms_in_the_cell": {"Ca": 4, "N": 30, "O": 29, "Si": 35}, "structure": {"method": "A learned potential's quench, last relaxed in r²SCAN+rVV10 by our DFT code.", "cubic_cell_side_angstrom": 10.658, "positions_angstrom": {"Ca": [[4.64, 8.75, 3.24], [10.51, 1.26, 0.02], [2.99, 8.92, 10.05], [9.71, 5.88, 4.3]], "N": [[1.51, 5.14, 5.03], [9.63, 7.44, 6.27], [2.47, 0.84, 6.13], [8.15, 2.81, 6.34], [4.29, 3.91, 0.22], [3.94, 6.56, 4.32], [9.72, 9.46, 4.58], [2.61, 3.23, 6.61], [8.03, 5.21, 10.24], [8.22, 0.68, 4.52], [5.54, 6.4, 9.76], [4.28, 9.73, 8.04], [5.23, 1.36, 1.53], [3.95, 2.47, 4.03], [7.38, 7.69, 0.77], [5.01, 9.11, 0.56], [0.32, 2.56, 7.18], [1.06, 9.31, 6.47], [6.43, 2.56, 4.0], [8.04, 7.15, 8.2], [3.27, 6.93, 6.69], [8.98, 2.43, 9.05], [9.31, 0.28, 7.06], [1.18, 2.76, 4.5], [0.52, 3.79, 2.45], [9.46, 5.9, 1.9], [10.21, 1.01, 2.53], [5.0, 4.45, 5.84], [5.74, 7.36, 6.54], [1.19, 7.62, 4.41]], "O": [[0.65, 4.93, 0.04], [1.35, 10.15, 0.25], [2.77, 8.2, 2.16], [8.2, 9.66, 2.45], [5.39, 4.73, 3.14], [2.94, 1.54, 8.72], [4.92, 6.74, 1.7], [5.36, 10.62, 3.82], [0.87, 0.47, 8.47], [2.82, 6.12, 9.78], [9.94, 4.69, 6.32], [4.32, 4.55, 8.3], [3.73, 9.17, 5.49], [10.25, 8.79, 8.55], [7.5, 9.03, 6.06], [9.14, 3.17, 3.93], [7.24, 4.7, 7.91], [9.52, 9.38, 0.2], [7.23, 10.46, 0.18], [0.95, 7.61, 10.64], [9.35, 3.32, 0.77], [6.83, 2.88, 0.02], [0.24, 6.29, 8.55], [7.73, 5.82, 5.68], [5.13, 1.03, 9.8], [1.99, 10.07, 3.9], [2.8, 4.99, 2.57], [0.21, 8.77, 2.25], [4.96, 2.02, 7.33]], "Si": [[7.94, 2.3, 4.71], [8.07, 9.3, 0.91], [8.26, 4.51, 6.61], [1.6, 8.67, 3.09], [8.58, 10.19, 5.69], [1.76, 1.65, 7.55], [0.05, 8.42, 5.42], [4.23, 5.16, 9.79], [4.21, 5.78, 2.81], [8.29, 6.26, 0.85], [7.1, 5.95, 8.98], [1.19, 6.19, 9.88], [9.24, 10.56, 3.35], [9.3, 2.02, 7.47], [5.22, 3.66, 4.35], [0.83, 3.82, 6.12], [1.72, 4.25, 3.54], [0.02, 10.05, 7.64], [4.25, 3.5, 7.11], [5.66, 7.54, 0.44], [10.3, 4.56, 1.26], [2.39, 6.64, 5.19], [5.62, 0.02, 0.44], [10.5, 2.45, 3.3], [2.7, 2.19, 5.15], [0.37, 8.98, 0.66], [4.34, 0.77, 8.29], [5.28, 1.42, 3.29], [4.68, 6.17, 5.91], [5.27, 2.62, 0.33], [4.34, 8.46, 6.88], [9.77, 7.34, 7.96], [7.55, 7.43, 6.51], [8.26, 3.41, 10.16], [2.31, 9.98, 5.51]]}}, "density": {"method": "The volume that VASP's r²SCAN+rVV10 gave after the learned potential's quench.", "known_error": "It was 4% from the measured density (root mean square) in 45 oxide glasses and dense films.", "g_per_cm3": 2.78}, "thermal_conductivity": {"method": "Calculated by the harmonic theory of Allen and Feldman, in r²SCAN+rVV10 without spin, by our plane-wave PAW DFT code. That relaxed the cell's atoms again at its volume, to 0.003 eV/Å, and found its force constants by perturbation theory, at 500 eV and Γ. They were interpolated to 4×4×4 wavevectors, with the long-ranged forces of the Born charges. A mode's diffusivity sums its couplings to the others by the heat flux, and we gave that sum's delta function a Gaussian's standard deviation of 1.6 meV, which is four spacings of the lower half of the modes. The modes have Bose–Einstein statistics, and the structure is frozen at every temperature. Anharmonicity, the long free paths of sound waves, any electrons' heat and a film's interfaces are left out.", "known_error": "It usually reads low, and it failed its check on films. For about 55 bulk oxide glasses at room temperature, it gave a median 0.8 of the measured value, and 0.65 to 1.1 for eight in ten. About a quarter of those were measured as diffusivities, which we multiplied by our own heat capacities. For 19 oxide and nitride films the median was 0.8 too, but that range was 0.5 to 1.6, and it predicted the changes between one laboratory's films no better than assuming none. In–Zn and In–Ga–Zn oxides read 0.45 to 0.75, and no oxide of Hf or Zr could be checked. Other temperatures are nearly unchecked, and the cold values can be much lower still, as Si₃N₄'s was at 100 K.", "at_300_k_w_per_m_k": 1.05, "along_x_y_and_z_at_300_k_w_per_m_k": [0.998, 1.22, 0.923], "by_temperature_w_per_m_k": {"100 K": 0.423, "150 K": 0.651, "200 K": 0.823, "250 K": 0.951, "300 K": 1.05, "400 K": 1.18, "500 K": 1.26, "600 K": 1.31}}, "dielectric_response": {"method": "Perturbation theory in r²SCAN+rVV10 by our DFT code, on a shifted 2×2×2 mesh, with the ions' part from the harmonic modes at Γ. One soft mode can dominate that part in a cell.", "known_error": "These weren't themselves checked against measurements. In 356 oxide cells both constants were a median 2% above those of a method in VASP, whose static constant erred by about 25% against measured oxides. That one was 1.6 to 1.8 times too high for five of nine films with much La or Zr, and only 0.4 to 0.6 of the four highest measured constants, those of Nb₂O₅, SrTa₂O₆, LaLuO₃ and a bismuth borate.", "electronic_dielectric_constant": 3.21, "static_dielectric_constant": 7.61, "mean_born_charges_e": {"Ca": 2.45, "N": -2.21, "O": -1.89, "Si": 3.18}}, "run_times": ["r²SCAN+rVV10 relaxation, perturbation theory with a field and Allen–Feldman sums in our DFT code (98 atoms): 354 s on 16 vCPUs (AMD EPYC)."]}